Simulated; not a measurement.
{"formula": "Ba2YCu4O8", "space_group": "Cmmm", "property": "the elastic constants, and the bulk, shear and Young's moduli", "method": {"name": "small strains, starting from the crystal as relaxed in LAK", "program": "VASP 6.6.1", "run_in": "LAK", "as_run": ["VASP strained the relaxed crystal, in LAK."], "by_quantity": ["bulk modulus: LAK, Hill's mean"], "in_general": "The cell is strained slightly along each independent direction, its atoms are relaxed, and the elastic constants are read from the stresses, in the ground state's own method and magnetic order. The moduli are Hill's means for a dense polycrystal at 0 K. They say how a perfect crystal gives at first, and nothing of when it yields or breaks. Our DFT code, VASP or ABINIT gives the forces and stresses, and our own scripts fit the constants to them. Outside our DFT code they also relax the atoms, and they correct VASP's stress for its cutoff.", "caveats": ["The ground state's runs didn't search the filling of the open d or f shell, so a state of lower energy, perhaps with a gap, may have been missed."]}, "notes": ["VASP strained the relaxed crystal, in LAK."], "caution": "Some of these results are doubtful; see the notes after them.", "structure": {"cell": {"a": 3.906, "b": 27.531, "c": 3.902}, "sites": [["Ba", "4i", 0, 0.135, 0], ["Y", "2a", 0, 0, 0], ["Cu", "4j", 0, 0.2866, 0.5], ["Cu", "4j", 0, 0.4392, 0.5], ["O", "4i", 0, 0.4475, 0], ["O", "4j", 0, 0.0522, 0.5], ["O", "4j", 0, 0.218, 0.5], ["O", "4j", 0, 0.3534, 0.5]], "relaxed_in": "LAK", "starting_structure": "a measured one from the Crystallography Open Database"}, "values": {"bulk_modulus_in_GPa": 111, "shear_modulus_in_GPa": 47, "Young's_modulus_in_GPa": 123}, "notes_on_the_results": {"notes": ["Elastic constants in GPa (atoms relaxed under strains of about 2%, x along a and y in the plane of a and b, averaged over magnetic domains): C₁₁ = 267, C₁₂ = 74.8, C₁₃ = 107, C₂₂ = 135, C₂₃ = 54.8, C₃₃ = 190, C₄₄ = 16.2, C₅₅ = 81.4, C₆₆ = 56.4.", "A polycrystal, by Hill's mean: bulk modulus 111 GPa, shear modulus 46.8 GPa, Young's modulus 123 GPa, Poisson's ratio 0.32. The crystal is so anisotropic that the mean is only a rough guide, since Reuss's and Voigt's bounds put the shear modulus between 39.0 and 54.5 GPa.", "A strain moves atoms by up to 0.11 Å, so a constant may depend on the strain's size."]}, "run_times": {"this_calculation": ["The learned potential PET-OMat, finite-difference Hessian to precondition DFT's relaxation, 9 runs (30 atoms): 12 to 13 s each on 4 vCPUs (AMD EPYC), summing to 1.9 min.", "VASP, LAK relaxation in a fixed cell for the elastic constants, 9 runs (30 atoms, 324 k-points, spin-polarised): from 2.7 h (5 steps) to 9.3 h (7 steps) on 32 vCPUs, summing to 49 h.", "VASP, LAK single point for the elastic constants (30 atoms, 324 k-points, spin-polarised): 82 min on 32 vCPUs (AMD EPYC).", "Together these used 1596 vCPU-hours."]}}